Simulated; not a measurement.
{"formula": "IrSbS", "space_group": "P2_13", "property": "surface energy and band edges", "of": {"face": "(1 1 1)", "terminations": ["half a plane of S, with 3 Sb at 0.84 Å beneath it as cut", "half a plane of S, with Sb at 0.88 Å beneath it as cut"]}, "method": {"name": "r²SCAN on a slab", "program": "dft"}, "notes": ["The cut leaves half of one plane on each side, and a face that ends in a whole plane can have very different values.", "The cut breaks 7.0 Ir–S (2.47 Å), 4.7 Ir–Sb (2.59 Å) and 3.9 Sb–S (2.51 Å) bonds per nm², for the two new faces together.", "The slab's two sides differ, so its energy and stress are their means, and any pair of numbers is in the order of the terminations.", "The slab is bare and stoichiometric. A learned potential (PET-OMat) chose its cut.", "The values leave out spin–orbit coupling.", "The remaining notes are on the crystal's structure and ground state.", "The gap in r²SCAN is typically 20 to 30% too narrow, by our tests.", "With spin–orbit coupling a gap in r²SCAN is usually too narrow, so it needn't be nearer the real one than the gap without."], "caution": "Some of these results are doubtful; see the notes after them.", "structure": {"cell": {"a": 6.073}, "sites": [["Ir", "4a", 0.0119, 0.0119, 0.0119], ["Sb", "4a", 0.3779, 0.3779, 0.3779], ["S", "4a", 0.6164, 0.6164, 0.6164]], "relaxed_in": "r²SCAN", "starting_structure": "a calculated one from the Materials Project", "slab": {"atoms": 120, "thickness_A": 17.5, "surface_cell": {"a": 8.59, "b": 14.88, "gamma": 90.0}}}, "values": {"mean_surface_energy_J_per_m2": null, "ionisation_energy_eV": null, "electron_affinity_eV": null}, "ground_state": {"method": "r²SCAN", "program": "dft", "energy_above_hull_meV_per_atom": 0, "magnetic_order": "none"}, "notes_on_the_results": {"notes": ["As cut, the slab has an electric field inside, from a polar cut or from charge that passes between its sides, and it wasn't relaxed. Another termination of this face needn't have one. Such a field tilts a slab's levels, and makes its energy depend on its thickness. So its figures are unreliable, and none is given as a value."], "on_the_method": {"known_error": "None applies, since it gives no value."}}, "run_times": {"this_property": ["The learned potential PET-OMat, first guess at the structure, which DFT may not use (12 atoms): 8 s on 4 vCPUs (AMD EPYC).", "The learned potential PET-OMat, screening and relaxations of candidate slabs, 3 runs (at most 128 atoms): from 86 s (1 face) to 4.8 min (8 faces) on 16 vCPUs (AMD EPYC), summing to 8.2 min.", "r²SCAN relaxation in a fixed cell, 10 runs (cell with vacuum): from 15 s (24 atoms, 9 k-points, 5 steps) to 2.4 min (60 atoms, 30 k-points, 5 steps) on 16 vCPUs (AMD EPYC), summing to 11 min.", "r²SCAN single point, 18 runs: from 18 s (36 atoms, 12 k-points, cell with vacuum) to 9.1 min (120 atoms, 28 k-points, cell with vacuum) on 16 vCPUs (AMD EPYC), summing to 38 min.", "r²SCAN single point, 7 runs: from 15 s (12 atoms, 150 k-points) to 44 s (36 atoms, 6 k-points, cell with vacuum) on 4 vCPUs (AMD EPYC), summing to 3.5 min.", "r²SCAN single point with band energies, 3 runs (bands at 16 k-points, cell with vacuum): from 46 s (36 atoms, 25 k-points) to 3.3 min (60 atoms, 63 k-points) on 16 vCPUs (AMD EPYC), summing to 6.2 min.", "r²SCAN single point with band energies, 2 runs (12 atoms, bands at 1 k-point): 7 s (54 k-points) and 7 s (32 k-points) on 4 vCPUs (AMD EPYC).", "HSE06 single point with band energies (12 atoms, 54 k-points, bands at 4 k-points): 53 s on 16 vCPUs (AMD EPYC).", "HSE06 single point, 4 runs (cell with vacuum): from 6.0 min (24 atoms, 9 k-points) to 43 min (36 atoms, 12 k-points) on 16 vCPUs (AMD EPYC), summing to 74 min.", "Together these used 37 vCPU-hours.", "These runs were for 6 cuts of its faces together."]}}